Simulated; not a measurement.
{"material": "amorphous Ti₃₀Zr₂₈Si₂₆Nb₁₆ oxide", "family": "amorphous high-κ oxides", "design": {"base": "Zr", "second": "Ti", "second_percent": 30, "third": "Nb", "third_percent": 16, "fourth": "Si", "fourth_percent": 26, "nitrogen": 0}, "nominal_atomic_percent": {"Nb": 5.19, "O": 67.53, "Si": 8.44, "Ti": 9.74, "Zr": 9.09}, "method": "One cell of this glass, which learned potentials quenched from the melt and DFT then relaxed. One cell's values scatter about the glass's. Springs kept the hot anions from pairing. So fast a quench leaves more disorder than a real glass has, and the composition may really crystallise or unmix. VASP then calculated the cells in r²SCAN+rVV10 at one k-point, without spin. A cell counts as relaxed if no force is over 0.15 eV/Å. A learned potential proposes how the ions follow a strain or a field, and directions in which it slides are pinned. That can leave one cell's modulus a fifth too high. The moduli are Voigt's averages, an upper bound. Neighbours are counted within 1.32 times the cation's usual distance to its three nearest anions, and their means are over the cations. The mean bond length averages each kind of bond's median. The formation energy is from the elements' crystals and molecules, whose runs had their own cutoff and k-meshes, with no correction. The electrons' responses are plain r²SCAN's. The spectrum is of independent electrons on a finer mesh, with the empty bands raised by HSE06's shift. Tauc's line is fitted where α is 30,000 to 200,000 per cm, and no gap is given where it ends well below the cells' lowest transitions. The index is at 633 nm, from ε∞ in a finite field, with that spectrum's dispersion.", "check_against_measurements": {"summary": "Against measurements on dense films and bulk glasses of oxides and oxynitrides, this method's mean error, and its root-mean-square error in a change, were: density 1% low and 5% (45 cases); Young's modulus 18% low and 21% (29 cases); index 1% high and 3% (34 cases); dielectric constant κ 3% low and 37% (76 cases); Tauc gap 13% low and 23% (31 cases, and 1 with no value). Over amorphous materials of all sorts, they were 1% high and 2% for 50 bond lengths, and 1% high and 13% for 53 coordination numbers. No formation energy or thermal conductivity was compared.", "properties": {"density": {"bar": "met", "least_change_taken_as_resolved": "12%"}, "Young's modulus": {"bar": "missed, with an error in a change of 21% (23% among films), against a bar of 11% and 64% for predicting no change", "least_change_taken_as_resolved": "26%"}, "refractive index": {"bar": "missed, with an error in a change of 4.1% among films, against a bar of 3.5% and 19% for predicting no change", "least_change_taken_as_resolved": "7%"}, "dielectric constant κ": {"bar": "missed, with an error in a change of 37% (45% among films), against a bar of 15% and 90% for predicting no change", "least_change_taken_as_resolved": "57%"}, "Tauc gap": {"bar": "missed, with an error in a change of 23%, against a bar of 9% and 39% for predicting no change", "least_change_taken_as_resolved": "26%"}, "mean bond length": {"bar": "missed, with an error in a change of 2.7% among films, against a bar of 2% and 22% for predicting no change", "least_change_taken_as_resolved": "4%"}, "mean coordination number": {"bar": "missed, with an error in a change of 13% (15% among films), against a bar of 10% and 69% for predicting no change", "least_change_taken_as_resolved": "17%"}}}, "atoms_in_the_cell": {"Nb": 6, "O": 67, "Si": 8, "Ti": 9, "Zr": 9}, "density_g_per_cm3": 3.882, "youngs_modulus_gpa": 61.138, "mean_coordination": 5.062, "mean_bond_length_angstrom": 1.922, "formation_energy_ev_per_atom": -3.172, "static_dielectric_constant": 15.239, "refractive_index": 2.006, "tauc_gap_ev": 4.32, "bulk_modulus_gpa": 68.276, "shear_modulus_gpa": 22.631, "electronic_dielectric_constant": 3.862, "hse06_gap_between_levels_at_gamma_ev": 4.18, "failures": [], "structure_from_the_learned_potential": {"cubic_cell_side_angstrom": 11.014, "positions_angstrom": {"Nb": [[6.586, 1.723, 9.904], [8.861, 9.259, 1.545], [5.639, 6.969, 5.757], [10.674, 4.879, 2.038], [2.816, 3.084, 3.061], [7.944, 6.348, 3.184]], "O": [[8.182, 5.702, 9.813], [8.829, 5.994, 7.087], [3.327, 9.961, 5.2], [6.897, 4.514, 3.54], [2.143, 6.656, 10.976], [5.085, 9.916, 10.108], [2.008, 0.773, 6.634], [7.06, 8.047, 9.754], [3.228, 8.337, 9.262], [7.058, 9.535, 1.205], [5.607, 4.769, 0.609], [2.868, 1.886, 1.539], [7.681, 10.67, 6.112], [9.705, 2.963, 3.086], [5.136, 1.066, 5.492], [4.627, 2.919, 9.373], [1.166, 10.382, 3.242], [0.325, 6.602, 1.752], [9.149, 0.07, 2.175], [8.842, 2.723, 7.949], [9.949, 10.955, 7.419], [9.697, 5.462, 3.789], [7.144, 1.9, 3.686], [4.747, 2.895, 2.85], [0.641, 2.663, 7.916], [3.319, 4.626, 1.789], [9.219, 8.596, 6.353], [7.288, 6.837, 4.93], [8.447, 3.804, 5.638], [0.187, 7.008, 6.837], [3.506, 10.031, 2.279], [1.09, 4.201, 2.985], [3.821, 10.377, 7.805], [0.32, 1.046, 1.446], [10.782, 4.068, 0.385], [2.581, 6.661, 6.778], [5.956, 3.542, 6.671], [0.509, 4.47, 5.88], [6.192, 0.766, 8.368], [3.4, 3.307, 4.902], [10.614, 1.741, 9.951], [6.996, 3.621, 9.438], [8.541, 5.154, 1.6], [9.004, 7.688, 0.389], [5.84, 5.922, 7.291], [2.726, 3.992, 7.253], [4.608, 7.378, 0.277], [6.471, 6.919, 2.15], [1.553, 7.976, 4.656], [4.617, 6.409, 4.267], [5.39, 1.519, 0.276], [1.596, 9.191, 7.024], [7.631, 2.902, 0.86], [3.937, 5.733, 9.301], [8.884, 8.046, 3.0], [10.657, 2.118, 5.368], [2.626, 10.815, 10.239], [1.625, 1.821, 3.933], [9.97, 10.565, 4.784], [2.283, 3.298, 10.41], [5.531, 8.709, 6.265], [9.943, 10.034, 0.039], [2.841, 7.429, 2.389], [1.266, 8.983, 0.976], [9.567, 7.78, 8.819], [8.131, 0.848, 10.401], [0.654, 5.116, 8.918]], "Si": [[9.227, 10.215, 6.158], [1.528, 7.779, 6.222], [9.644, 7.353, 7.26], [2.643, 10.346, 6.611], [3.459, 6.998, 10.123], [8.519, 7.279, 9.931], [3.615, 9.909, 9.391], [1.617, 7.464, 1.271]], "Ti": [[9.805, 0.722, 0.357], [10.19, 1.606, 8.119], [10.003, 3.844, 4.897], [0.687, 3.464, 9.822], [7.339, 4.568, 0.106], [1.358, 5.293, 7.305], [7.839, 3.146, 2.693], [2.537, 9.287, 3.642], [5.981, 8.679, 0.002]], "Zr": [[7.766, 4.357, 7.496], [4.117, 3.127, 0.347], [5.838, 10.756, 6.677], [2.05, 10.889, 1.195], [5.618, 2.794, 4.689], [1.654, 2.567, 5.96], [4.506, 6.197, 2.185], [4.525, 4.301, 8.027], [10.743, 0.879, 3.556]]}}, "structure_relaxed_by_dft": {"cubic_cell_side_angstrom": 10.994, "positions_angstrom": {"Nb": [[6.575, 1.726, 9.831], [8.876, 9.26, 1.586], [5.561, 6.909, 5.786], [10.635, 4.863, 2.041], [2.789, 3.091, 3.054], [7.907, 6.351, 3.211]], "O": [[8.271, 5.687, 9.835], [8.826, 5.995, 7.07], [3.34, 9.944, 5.19], [6.874, 4.491, 3.518], [2.09, 6.67, 10.952], [5.095, 9.849, 10.101], [2.023, 0.784, 6.629], [7.061, 7.98, 9.792], [3.228, 8.289, 9.224], [7.081, 9.5, 1.215], [5.629, 4.718, 0.632], [2.872, 1.862, 1.543], [7.641, 10.622, 6.06], [9.679, 2.986, 3.065], [5.122, 1.088, 5.446], [4.597, 2.819, 9.375], [1.184, 10.409, 3.264], [0.31, 6.583, 1.794], [9.093, 0.131, 2.156], [8.843, 2.777, 7.998], [9.908, 10.969, 7.371], [9.649, 5.461, 3.805], [7.124, 1.896, 3.634], [4.732, 2.944, 2.791], [0.619, 2.654, 7.895], [3.263, 4.613, 1.739], [9.23, 8.586, 6.336], [7.22, 6.766, 4.956], [8.41, 3.768, 5.634], [0.213, 6.991, 6.828], [3.507, 9.995, 2.24], [1.065, 4.19, 3.016], [3.819, 10.338, 7.791], [0.309, 1.072, 1.449], [10.753, 4.075, 0.383], [2.622, 6.667, 6.717], [5.926, 3.547, 6.624], [0.516, 4.478, 5.885], [6.157, 0.75, 8.315], [3.404, 3.312, 4.874], [10.647, 1.755, 9.964], [6.891, 3.67, 9.359], [8.512, 5.168, 1.613], [9.042, 7.701, 0.429], [5.833, 5.894, 7.341], [2.745, 3.974, 7.228], [4.587, 7.315, 0.273], [6.445, 6.929, 2.142], [1.528, 7.971, 4.614], [4.588, 6.324, 4.269], [5.472, 1.506, 0.295], [1.578, 9.18, 6.994], [7.726, 2.905, 0.771], [3.87, 5.666, 9.294], [8.844, 8.036, 3.041], [10.634, 2.146, 5.326], [2.628, 10.763, 10.226], [1.635, 1.824, 3.936], [9.926, 10.551, 4.733], [2.288, 3.286, 10.385], [5.493, 8.655, 6.254], [9.914, 10.051, 0.059], [2.844, 7.393, 2.384], [1.21, 8.975, 1.062], [9.577, 7.783, 8.813], [8.169, 0.878, 10.244], [0.675, 5.119, 8.891]], "Si": [[9.199, 10.201, 6.117], [1.532, 7.77, 6.184], [9.652, 7.349, 7.252], [2.64, 10.327, 6.6], [3.428, 6.956, 10.109], [8.556, 7.28, 9.95], [3.626, 9.858, 9.375], [1.595, 7.45, 1.296]], "Ti": [[9.748, 0.764, 0.364], [10.148, 1.603, 8.154], [9.974, 3.87, 4.905], [0.695, 3.469, 9.81], [7.349, 4.564, 0.073], [1.403, 5.298, 7.291], [7.825, 3.14, 2.645], [2.53, 9.286, 3.624], [5.972, 8.617, 0.055]], "Zr": [[7.733, 4.374, 7.464], [4.131, 3.086, 0.381], [5.796, 10.719, 6.615], [2.038, 10.882, 1.189], [5.605, 2.822, 4.653], [1.651, 2.57, 5.958], [4.494, 6.141, 2.198], [4.539, 4.24, 8.054], [10.714, 0.911, 3.539]]}}, "run_times": ["melt and quench on the learned potential PET-MAD-S 1.6 (with VASP's single points, to correct its pressure), 6 runs (98 to 102 atoms): 8,837 to 13,035 s each on 4 vCPUs (AMD EPYC).", "r²SCAN+rVV10 relaxation in VASP, 6 runs (98 to 102 atoms): 673 to 1,395 s each on 16 vCPUs (AMD EPYC).", "r²SCAN response to a field in VASP, 4 runs (98 to 102 atoms): 2,240 to 3,496 s each on 16 vCPUs (AMD EPYC).", "r²SCAN+rVV10 force constants in VASP, 4 runs (98 to 102 atoms): 668 to 1,092 s each on 16 vCPUs (AMD EPYC, Intel Xeon).", "r²SCAN+rVV10 elastic constants in VASP, 6 runs (98 to 102 atoms): 707 to 1,842 s each on 16 vCPUs (AMD EPYC).", "HSE06 levels in VASP, 4 runs (98 to 102 atoms): 132 to 309 s each on 16 vCPUs (AMD EPYC).", "r²SCAN optical spectrum in VASP, 4 runs (98 to 102 atoms): 646 to 1,004 s each on 16 vCPUs (AMD EPYC).", "r²SCAN response to a field in VASP (again, by damped steps, as the Born charges had missed their sum rule) (98 atoms): 5,929 s on 16 vCPUs (AMD EPYC)."]}